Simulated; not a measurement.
{"formula": "ZnGa2TeSe3", "space_group": "P1", "property": "Pockels effect", "method": {"name": "r²SCAN perturbation theory for χ⁽²⁾, the Raman tensors and the Born charges, and r²SCAN+rVV10 finite displacements for the vibrations at Γ, in a clamped cell at 0 K and at low optical frequency", "program": "The DFT code, with our own scripts for combining those by Veithen, Gonze and Ghosez's formula", "known_error": "In our tests on ten bulk crystals with gaps over 1.5 eV in r²SCAN, a main entry was typically 16% from the measured one and 0.6 to 1.3 times it, but three or four times off against films of AlN and GaN, and other entries were rougher."}, "notes": ["r is in Voigt's notation, with x along a and y in the plane of a and b. Symmetry gives the entries that aren't listed, and all change sign in the inverted crystal.", "Each largest value is over all polarisations of the light and directions of the field. The field's sense, which isn't given, is the one that makes r positive, and its parts' signs follow that.", "A field E changes the refractive index n by −n³rE/2.", "The electrons' and the ions' parts are given for the six largest entries only.", "The values leave out spin–orbit coupling.", "The remaining notes are on the crystal's structure and ground state.", "The gap in r²SCAN+rVV10 is typically 20 to 30% too narrow, by our tests.", "With spin–orbit coupling a gap in r²SCAN+rVV10 is usually too narrow, so it needn't be nearer the real one than the gap without."], "structure": {"cell": {"a": 5.637, "b": 5.667, "c": 6.764, "alpha": 113.46, "beta": 113.7, "gamma": 91.03}, "sites": [["Zn", "1a", 0, 0, 0], ["Ga", "1a", 0.5183, 0.486, 0.0026], ["Ga", "1a", 0.7764, 0.2599, 0.5149], ["Te", "1a", 0.3804, 0.8599, 0.284], ["Se", "1a", 0.1441, 0.1124, 0.7433], ["Se", "1a", 0.6214, 0.6186, 0.7418], ["Se", "1a", 0.9036, 0.3896, 0.2647]], "relaxed_in": "r²SCAN+rVV10", "starting_structure": "a calculated one from the Open Quantum Materials Database"}, "values": {"largest_r_pm_per_V": 4.95, "largest_n3r_pm_per_V": 99.5, "largest_n3r_over_the_permittivity_along_the_field_pm_per_V": 9.56, "of_the_largest_r": {"light_polarised": "at θ = 57° from z and φ = 45° from x", "field": "at θ = 49° from z and φ = 46° from x", "electrons_part_pm_per_V": 4.43, "ions_part_pm_per_V": 0.51, "clamped_permittivity_along_the_field": 10.4, "vibrations_that_give_most": [{"frequency_cm-1": 119, "part_pm_per_V": 1.21, "kinetic_energy": "50% on Se, 30% on Ga and 19% on Te"}, {"frequency_cm-1": 215, "part_pm_per_V": -0.36, "kinetic_energy": "43% on Ga, 37% on Se and 12% on Zn"}, {"frequency_cm-1": 136, "part_pm_per_V": -0.33, "kinetic_energy": "84% on Se and 12% on Te"}]}, "of_the_largest_n3r": {"light_polarised": "at θ = 51° from z and φ = 144° from x", "field": "at θ = 57° from z and φ = 140° from x", "refractive_index": 2.729, "r_pm_per_V": 4.9, "electrons_part_pm_per_V": 4.17, "ions_part_pm_per_V": 0.73, "vibrations_that_give_most": [{"frequency_cm-1": 78, "part_pm_per_V": 0.36, "kinetic_energy": "48% on Se, 21% on Zn, 18% on Ga and 13% on Te"}, {"frequency_cm-1": 136, "part_pm_per_V": 0.31, "kinetic_energy": "84% on Se and 12% on Te"}]}, "r_pm_per_V": {"r41": 3.74, "r63": 3.68, "r52": 3.66, "r23": 1.04, "r11": 0.95, "r53": 0.84, "r42": 0.74, "r31": 0.58, "r51": -0.51, "r32": -0.45, "r43": -0.41, "r33": 0.31, "r21": -0.13, "r13": -0.1, "r62": -0.05, "r12": -0.02, "r61": 0.0, "r22": 0.0}, "electrons_parts_pm_per_V": {"r41": 3.46, "r63": 3.52, "r52": 3.43, "r23": 0.8, "r11": 0.6, "r53": 0.49}, "ions_parts_pm_per_V": {"r41": 0.28, "r63": 0.15, "r52": 0.22, "r23": 0.25, "r11": 0.35, "r53": 0.35}, "refractive_indices_for_light_polarised": {"at θ = 77° from z and φ = −36° from x": 2.702, "at θ = 58° from z and φ = 62° from x": 2.709, "at θ = 35° from z and φ = −145° from x": 2.762}}, "ground_state": {"method": "r²SCAN+rVV10", "program": "dft", "energy_above_hull_meV_per_atom": 13, "magnetic_order": "none"}, "notes_on_the_results": {"notes": ["The electrons' response keeps r²SCAN's own gap, which is about 1.8 eV on its k-mesh, though a mesh can miss the band edges. The cell is clamped, as above its acoustic resonances, so the part that a piezoelectric strain adds is left out.", "The ratio of n³r to the clamped permittivity along the field is largest for about the same light and field as n³r. That permittivity is 10.4."]}, "run_times": {"this_property": ["r²SCAN DFPT Raman tensors and χ⁽²⁾ with their ground state (7 atoms, 4×4×4 k-mesh, 504-point k-mesh for the density and further k-points of its own for the field's response): 8.4 min on 16 vCPUs (AMD EPYC).", "r²SCAN+rVV10 finite-difference Γ-point phonons with their ground state (7 atoms, 100 k-points): 4.4 min on 16 vCPUs (AMD EPYC).", "r²SCAN DFPT permittivity and Born charges with their ground state (7 atoms, 100 k-points, 294-point k-mesh for the density and further k-points of its own for the field's response): 98 s on 16 vCPUs (AMD EPYC).", "Together these used 3.8 vCPU-hours."]}}